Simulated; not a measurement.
{"formula": "SrAm3V4O16", "space_group": "P-4m2", "property": "plasma frequency and Fermi velocity", "method": {"name": "r²SCAN", "program": "The DFT code and BoltzTraP2 26.3.1", "known_error": "In our tests on 28 metals, its plasma frequencies missed the measured ones by 13% in the median and were mostly too high, most of all in the magnets Fe and FeSn, at 1.7 and 2.6 times the measured."}, "notes": ["BoltzTraP2 interpolated the bands from 275 irreducible k-points. The sums over the Fermi surface are at 300 K, without spin–orbit coupling, averaged over magnetic domains. The plasma frequency is Drude's, unscreened. All electrons are taken to have one mean free path λ, which isn't calculated. Correlations that make electrons heavier are left out.", "In reality an actinide's 5f bands are much changed by spin–orbit coupling and by correlation, which are left out, so these figures are only a rough guide wherever those bands reach the Fermi level.", "These are the figures of the magnetic order that is given, and can change much with that order.", "The remaining notes are on the crystal's structure and ground state.", "Nearly all the compounds of Am from which the hull is built are copies of like elements' compounds, so a missing competing phase is likelier than usual.", "A partly filled 5f shell has several states in r²SCAN, and a calculation can end in one that is up to 0.1 eV per atom above the lowest, with another gap and another ranking of the magnetic orders. In our tests against measurement, r²SCAN bound trivalent americium too weakly, by about 0.8 eV for each Am atom, and tetravalent by 0.4. So it can make americium divalent where it really isn't.", "r²SCAN puts the filled 5f levels of americium too high and the empty ones too low, which can close a gap, and then makes its magnetic order unreliable.", "Without a U, r²SCAN can turn an insulating oxide or halide with moments into a metal.", "r²SCAN can give a metal moments that are too large, or that the real one lacks, and can choose the wrong order."], "caution": "Some of these results are doubtful; see the notes after them.", "structure": {"cell": {"a": 7.281, "c": 6.43}, "sites": [["Sr", "1a", 0, 0, 0], ["Am", "1c", 0.5, 0.5, 0.5], ["Am", "2g", 0, 0.5, 0.2488], ["V", "1b", 0.5, 0.5, 0], ["V", "1d", 0, 0, 0.5], ["V", "2g", 0, 0.5, 0.7462], ["O", "4j", 0.1883, 0, 0.6601], ["O", "4j", 0.3261, 0, 0.082], ["O", "4k", 0.1847, 0.5, 0.5743], ["O", "4k", 0.3186, 0.5, 0.1695]], "relaxed_in": "r²SCAN", "starting_structure": "a guess, made by putting other elements into another crystal's structure, with its cell estimated from like compounds, by learned potentials and a fit to DFT's volumes"}, "values": {"plasma_frequency_eV": 0.51, "rms_fermi_velocity_1e5_m_per_s": 0.55, "resistivity_times_mean_free_path_1e-16_ohm_m2": 114, "lowest_plasma_frequency_eV": 0.34, "highest_plasma_frequency_eV": 0.57, "resistivity_times_mean_free_path_along_best_axis_1e-16_ohm_m2": 95.3, "resistivity_times_mean_free_path_along_worst_axis_1e-16_ohm_m2": 188, "spin_polarisation_of_current_percent": 43}, "ground_state": {"method": "r²SCAN", "program": "dft", "energy_above_hull_meV_per_atom": 0, "magnetic_order": "ferrimagnetic", "kind_of_order_is_decided_in_this_method": false}, "notes_on_the_results": {"notes": ["The plasma frequency is 0.57 eV in the ab plane and 0.34 along c, with a root mean square of 0.51.", "The resistivity times λ is 95.3 × 10⁻¹⁶ Ω m² in the ab plane and 188 along c, with a harmonic mean of 114.", "The mean plasma frequency is 0.43 eV for the majority spin and 0.27 eV for the minority spin, which add in squares. In these sums the two spins have 0.20 and 0.27 states per eV and atom, with root-mean-square velocities of 0.71 and 0.39 × 10⁵ m/s. With one relaxation time, the current's spin polarisation is 43%, in favour of the majority spin.", "A plasma frequency under 0.2 eV may be mostly the k-mesh's noise.", "The remaining notes are on the crystal's structure and ground state.", "The ground state's moments on americium are the spins alone, without the orbital moments that spin–orbit coupling brings. The real moments on americium, and their order, may be quite different, or they may vanish.", "The magnetic order is undecided, since the lowest states are too close to rank with confidence.", "In its magnetic order, a distortion strains the crystal by up to 0.3% and shifts atoms by up to 0.08 Å, which is averaged out in the structure that is given."]}, "run_times": {"this_property": ["r²SCAN single point with band energies, 5 runs (24 atoms, 250 k-points, spin-polarised): from 4.8 min (bands at 54 k-points) to 11 min (bands at 320 k-points) on 16 vCPUs (Intel Xeon), summing to 41 min.", "BoltzTraP2, band interpolation and Boltzmann transport, 3 runs (24 atoms, 8 bands): from 2 s (54 irreducible k-points) to 4 s (275 irreducible k-points) on 4 vCPUs (AMD EPYC), summing to 9 s.", "Together these used 11 vCPU-hours."]}}